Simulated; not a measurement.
{"title": "The residual resistivity of NiAl (CsCl type) with W on sites of Al, 6.1 for each 100 of all its sites, which is 12% of its Al sites", "composition, at.%": {"Ni": 50.0, "Al": 43.9, "W": 6.1}, "the perfect crystal": "NiAl (CsCl type), Pm-3m (221)", "series": ["The residual resistivity of NiAl (CsCl type) with W on sites of Al", "The residual resistivity of NiAl (CsCl type) with defects, about 6 for each 100 of all the crystal's sites", "The residual resistivity of aluminides with W on sites of Al, about 6 for each 100 of all the crystal's sites"], "method": "The Kubo–Greenwood formula, summed by our own script on the levels and velocities of plane-wave PAW DFT in VASP 6.6.1, in r²SCAN, PBEsol and LDA, all on structures that PBEsol relaxed at 400 eV on 2×2×2 k-points. Each method has one self-consistent run on each cell, on 8 other inequivalent k-points, at 400 eV, with a Gaussian smearing of 0.1 eV and the PBE PAW datasets Al, Ni and W. These cells have no spin, since PBEsol, begun with parallel moments, had kept none over 0.15 μB by the end of its relaxation, though its iterations can lose weak ones. A periodic cell conducts perfectly by itself, so each one's conductivity, as a mean over directions, was summed with an added scattering rate η of 0.1 to 0.5 eV (a Lorentzian's half width), and fitted to 1/(ρ + aη) + cη. The result is the cells' mean ρ, and the extrapolation is our own. The atoms are at rest, so it leaves out phonons, as well as grain boundaries, surfaces, spin–orbit coupling and localisation beyond the cell.", "structures found by": "Three supercells of different shapes each had 106 Ni and 106 Al sites. In each, 13 random Al atoms were replaced by W. Each cell was shaken and relaxed on the learned potential PET-MAD, and PBEsol then relaxed its atoms and its cell. The disorder is frozen in, and wasn't annealed. We didn't calculate whether the crystal would hold so much, or would hold it in this form, so a real film may instead have other defects, clusters or a second phase.", "our tests": "We compared about 680 of our results with about 3 defects for each 100 sites, in PBEsol, with the dilute limit by another method and program, which they needn't match exactly. In hosts with ample carriers, about 530 defects with no spin gave a median of 0.99 times that limit, with four fifths between 0.78 and 1.22 times, and all between 0.3 and 2.5. Another 70 weak scatterers, whose limit is under 5 µΩ·cm, gave 0.8 to 2.3 times, and 34 that were run with spin 0.2 to 1.9. In semimetals and other hosts with few carriers, 46 gave 0.1 to 3.3 times. That leaves out the cases that we call unresolved and ten whose guests lay in another place, and no larger amount was compared. The functionals share these errors, so their spread is no bound on them.", "lab check": "This method narrowly passed its lab check on crystals. r²SCAN (or PBEsol, for three with moments) was off by a factor of 1.32 on average, where our limit for passing is 1.35, against the measured residual resistivities of 21 crystals with 2 to 26% of vacancies or solutes. It gave 0.6 to 1.3 times the measured value, but 3.5 times for one nitride whose perfect crystal is unstable. It put in the right order all ten pairs that differ only in amount, and whose measured values differ by over 20%. None had interstitials or exchanged atoms, and none was of NiAl, TiN, Ru, Mo, Rh or Ir.", "results": {"r²SCAN": {"the residual resistivity, in µΩ·cm": 83.6, "the same from each cell alone, µΩ·cm": [89.4, 85.7, 75.7], "the same from η of 0.2 to 0.6 eV, µΩ·cm": 86.2, "the same for the perfect crystal, which should give zero, µΩ·cm": 0.3, "states at the Fermi level, per eV and atom": 0.45, "the perfect crystal's states there": 0.38}, "PBEsol": {"the residual resistivity, in µΩ·cm": 86.1, "the same from each cell alone, µΩ·cm": [91.7, 88.7, 77.9], "the same from η of 0.2 to 0.6 eV, µΩ·cm": 88.5, "the same for the perfect crystal, which should give zero, µΩ·cm": 0.3, "states at the Fermi level, per eV and atom": 0.48, "the perfect crystal's states there": 0.39}, "LDA": {"the residual resistivity, in µΩ·cm": 86.8, "the same from each cell alone, µΩ·cm": [92.2, 89.5, 78.7], "the same from η of 0.2 to 0.6 eV, µΩ·cm": 89.0, "the same for the perfect crystal, which should give zero, µΩ·cm": 0.3, "states at the Fermi level, per eV and atom": 0.47, "the perfect crystal's states there": 0.39}}, "the methods' range, as % of their mean": 4, "the resistivity over the number of defects for each 100 of all the sites, µΩ·cm": {"r²SCAN": 14, "PBEsol": 14, "LDA": 14}, "each element's rough share of the states at the Fermi level within the atoms' spheres, in r²SCAN, %": {"Ni": 78, "Al": 5, "W": 17}, "the relaxed cells, in PBEsol": {"density, g/cm³": 7.29, "the perfect crystal's density, g/cm³": 6.1, "swelling over the perfect crystal with as many sites, % by volume (unsure by 0.5 points or more)": 2.4, "the largest principal strain of any cell against the perfect crystal, at equal volumes, % (unsure by up to 2 points)": 1.7, "rms move of the atoms from their sites, Å": 0.08, "shortest and typical distance from an atom of the first element to the nearest of the second, Å": {"W–W": [2.49, 3.56], "W–Al": [2.78, 2.85], "W–Ni": [2.4, 2.48], "Al–Al": [2.77, 2.83], "Al–Ni": [2.31, 2.47], "Ni–Ni": [2.64, 2.81]}}, "the first cell": {"vectors, Å": [[-0.005, -11.397, 5.777], [2.897, -5.7, -11.559], [14.509, 2.857, 2.892]], "atoms, Å": [["Al", 4.3, -9.93, -7.15], ["Al", 4.35, -15.68, -4.33], ["Al", 4.3, -12.82, -4.32], ["Al", 4.28, -12.79, -1.49], ["Al", 4.33, -9.93, -4.32], ["Al", 4.35, -9.94, -1.45], ["Al", 4.37, -9.92, 1.42], ["Al", 4.38, -9.99, 4.34], ["Al", 4.34, -7.13, -7.2], ["Al", 4.35, -7.09, -4.32], ["Al", 4.35, -7.08, -1.45], ["Al", 4.37, -7.09, 4.34], ["Al", 4.28, -4.32, -7.26], ["Al", 4.31, -4.26, -4.34], ["Al", 4.3, -4.31, -1.41], ["Al", 7.26, -9.96, -7.18], ["Al", 4.31, -12.84, 1.42], ["Al", 4.32, -1.45, -1.4], ["Al", 4.36, -1.51, 1.47], ["Al", 7.25, -15.7, -4.31], ["Al", 7.24, -12.83, -1.45], ["Al", 7.25, -9.95, -4.33], ["Al", 7.23, -9.96, -1.46], ["Al", 7.2, -10.0, 1.39], ["Al", 7.23, -10.03, 4.32], ["Al", 7.25, -7.12, -7.2], ["Al", 7.26, -7.03, -4.33], ["Al", 7.3, -7.09, -1.5], ["Al", 7.28, -7.12, 1.44], ["Al", 10.2, -12.83, -4.32], ["Al", 7.25, -4.27, -7.22], ["Al", 7.31, -4.22, -1.49], ["Al", 7.29, -4.27, 1.46], ["Al", 10.2, -9.94, -7.16], ["Al", 7.23, -1.44, -1.45], ["Al", 7.22, -1.47, 1.49], ["Al", 10.16, -7.13, -7.21], ["Al", 10.12, -4.29, -10.08], ["Al", 10.2, -12.81, -1.49], ["Al", 10.17, -9.96, -4.34], ["Al", 10.13, -10.0, 1.43], ["Al", 10.17, -7.08, -4.34], ["Al", 10.17, -7.08, -1.46], ["Al", 10.14, -7.13, 1.45], ["Al", 10.17, -7.19, 4.33], ["Al", 13.06, -12.85, -4.35], ["Al", 10.2, -4.31, -7.26], ["Al", 10.19, -4.24, -4.34], ["Al", 10.21, -4.22, -1.42], ["Al", 10.17, -4.25, 1.45], ["Al", 10.17, -4.26, 4.35], ["Al", 10.17, -1.42, -4.38], ["Al", 10.17, -1.41, 1.45], ["Al", 13.07, -7.12, -7.22], ["Al", 10.17, 1.38, 1.44], ["Al", 13.05, -12.83, -1.46], ["Al", 13.07, -9.96, -4.34], ["Al", 13.08, -9.94, -1.45], ["Al", 13.1, -9.93, 1.41], ["Al", 13.07, -9.98, 4.31], ["Al", 13.06, -7.1, -4.33], ["Al", 13.04, -7.1, -1.44], ["Al", 13.04, -7.11, 1.45], ["Al", 13.02, -7.13, 4.33], ["Al", 13.04, -7.13, 7.21], ["Al", 13.06, -4.3, -7.24], ["Al", 13.05, -4.27, -4.33], ["Al", 13.03, -4.25, -1.44], ["Al", 13.03, -4.27, 1.44], ["Al", 13.03, -4.27, 4.34], ["Al", 15.93, -9.97, -4.32], ["Al", 13.09, -1.44, -4.38], ["Al", 13.07, -1.39, -1.45], ["Al", 13.09, -1.44, 1.48], ["Al", 13.05, -1.43, 4.36], ["Al", 13.11, 1.45, 1.48], ["Al", 15.93, -4.3, -7.22], ["Al", 15.94, -9.94, -1.44], ["Al", 15.95, -9.94, 1.44], ["Al", 1.45, -12.83, 1.43], ["Al", 15.93, -7.1, -4.31], ["Al", 15.94, -7.09, -1.44], ["Al", 1.44, -9.94, -1.45], ["Al", 1.46, -9.98, 4.34], ["Al", 15.93, -4.26, -4.32], ["Al", 15.93, -4.26, -1.44], ["Al", 1.39, -7.14, -1.48], ["Al", 1.44, -7.1, 1.46], ["Al", 15.94, -1.44, -4.34], ["Al", 1.43, -4.27, -4.35], ["Al", 1.4, -4.27, -1.48], ["Al", 1.41, -4.31, 1.47], ["Al", 1.46, -1.43, -1.44], ["Ni", 17.37, -8.55, -5.73], ["Ni", 2.91, -5.72, -11.51], ["Ni", 2.86, -14.27, -5.76], ["Ni", 2.85, -14.26, -2.9], ["Ni", 2.87, -11.39, -5.77], ["Ni", 2.86, -11.35, -2.89], ["Ni", 2.89, -11.36, 0.0], ["Ni", 2.91, -11.39, 2.87], ["Ni", 2.87, -8.54, -8.64], ["Ni", 2.87, -8.51, -5.74], ["Ni", 2.89, -8.52, -2.9], ["Ni", 2.9, -8.48, -0.02], ["Ni", 2.93, -8.52, 2.91], ["Ni", 2.88, -5.72, -8.71], ["Ni", 2.86, -5.72, -5.75], ["Ni", 2.86, -5.7, -2.89], ["Ni", 2.73, -5.7, -0.12], ["Ni", 2.77, -5.65, 3.05], ["Ni", 2.85, -2.86, -5.81], ["Ni", 2.86, -2.86, -2.9], ["Ni", 2.85, -2.92, 0.05], ["Ni", 2.93, -0.04, 0.04], ["Ni", 5.8, -14.23, -5.76], ["Ni", 5.78, -14.23, -2.9], ["Ni", 5.76, -11.42, -5.74], ["Ni", 5.76, -11.39, -2.92], ["Ni", 5.76, -11.45, -0.03], ["Ni", 5.77, -11.47, 2.86], ["Ni", 5.79, -8.6, -8.66], ["Ni", 5.81, -8.5, -5.72], ["Ni", 5.8, -8.5, -2.9], ["Ni", 5.81, -8.46, -0.04], ["Ni", 5.81, -8.49, 2.89], ["Ni", 5.82, -8.52, 5.81], ["Ni", 5.8, -5.73, -8.67], ["Ni", 5.77, -5.64, -5.77], ["Ni", 5.79, -5.63, -2.9], ["Ni", 5.97, -5.67, -0.1], ["Ni", 5.97, -5.67, 3.01], ["Ni", 5.62, -2.88, -5.93], ["Ni", 5.64, -2.88, -2.79], ["Ni", 5.82, -2.92, 0.01], ["Ni", 5.8, -2.9, 2.92], ["Ni", 5.79, -0.05, 0.03], ["Ni", 8.71, -14.26, -2.9], ["Ni", 8.74, -11.44, -5.74], ["Ni", 8.71, -11.38, -2.9], ["Ni", 8.69, -11.42, -0.05], ["Ni", 8.56, -11.48, 2.75], ["Ni", 8.7, -8.49, -5.74], ["Ni", 8.73, -8.53, -2.9], ["Ni", 8.71, -8.54, -0.05], ["Ni", 8.69, -8.61, 2.9], ["Ni", 8.71, -8.64, 5.77], ["Ni", 8.69, -5.74, -8.64], ["Ni", 8.73, -5.64, -5.79], ["Ni", 8.76, -5.61, -2.92], ["Ni", 8.73, -5.67, -0.01], ["Ni", 8.73, -5.69, 2.91], ["Ni", 8.86, -2.88, -5.91], ["Ni", 8.85, -2.8, -2.81], ["Ni", 8.73, -2.8, 0.02], ["Ni", 8.74, -2.83, 2.91], ["Ni", 8.55, -0.03, 0.11], ["Ni", 11.64, -14.28, -2.9], ["Ni", 11.65, -11.41, -5.78], ["Ni", 11.65, -11.37, -2.88], ["Ni", 11.63, -11.36, -0.03], ["Ni", 11.74, -11.4, 2.74], ["Ni", 11.63, -8.51, -5.77], ["Ni", 11.62, -8.54, -2.9], ["Ni", 11.6, -8.53, 0.0], ["Ni", 11.6, -8.59, 2.88], ["Ni", 11.62, -8.61, 5.77], ["Ni", 11.61, -5.73, -8.66], ["Ni", 11.63, -5.71, -5.79], ["Ni", 11.62, -5.67, -2.89], ["Ni", 11.59, -5.69, 0.02], ["Ni", 11.58, -5.69, 2.88], ["Ni", 11.59, -5.7, 5.77], ["Ni", 11.63, -2.87, -5.82], ["Ni", 11.63, -2.78, -2.89], ["Ni", 11.62, -2.78, 0.02], ["Ni", 11.61, -2.84, 2.91], ["Ni", 11.77, 0.02, 0.13], ["Ni", 11.62, -0.02, 2.9], ["Ni", 14.49, -14.25, -2.89], ["Ni", 14.5, -11.41, -2.89], ["Ni", 14.53, -11.39, -0.03], ["Ni", 14.53, -11.39, 2.86], ["Ni", 14.51, -8.53, -5.76], ["Ni", 14.5, -8.52, -2.89], ["Ni", 14.52, -8.49, -0.01], ["Ni", 14.52, -8.5, 2.9], ["Ni", 14.53, -8.53, 5.74], ["Ni", 14.49, -5.71, -5.77], ["Ni", 14.48, -5.67, -2.88], ["Ni", 14.47, -5.69, -0.01], ["Ni", 14.47, -5.69, 2.9], ["Ni", 14.48, -5.69, 5.75], ["Ni", 14.47, -2.87, -5.8], ["Ni", 14.49, -2.86, -2.87], ["Ni", 14.48, -2.85, -0.02], ["Ni", 14.47, -2.86, 2.89], ["Ni", 14.53, 0.01, -0.01], ["Ni", 14.51, 0.0, 2.91], ["W", 4.34, -6.94, 1.44], ["W", 4.35, -4.44, 1.45], ["W", 7.24, -12.83, -4.32], ["W", 7.31, -7.16, 4.36], ["W", 7.25, -4.11, -4.36], ["W", 7.2, -1.62, -4.39], ["W", 10.18, -9.95, -1.45], ["W", 10.17, -10.14, 4.33], ["W", 10.19, -1.23, -1.43], ["W", 15.93, -12.83, -1.45], ["W", 1.46, -9.94, 1.44], ["W", 4.31, -12.84, -7.2], ["W", 4.35, -7.16, -10.1]]}, "run_times": ["relaxations with the learned potential PET-MAD, and not DFT, 4 runs (212 atoms): 32 to 51 s each on 4 vCPUs (AMD EPYC).", "PBEsol test for moments, in VASP, 4 runs (212 atoms): 1,504 to 2,882 s each on 32 vCPUs (AMD EPYC, Intel Xeon).", "PBEsol relaxation, in VASP, 5 runs (212 atoms): 535 to 4,740 s each on 32 vCPUs (AMD EPYC).", "r²SCAN single point with optical matrix elements, in VASP, 6 runs (212 atoms): 2,941 to 6,739 s each on 32 vCPUs (AMD EPYC, Intel Xeon).", "PBEsol single point with optical matrix elements, in VASP, 6 runs (212 atoms): 1,692 to 2,952 s each on 32 vCPUs (AMD EPYC, Intel Xeon).", "LDA single point with optical matrix elements, in VASP, 6 runs (212 atoms): 1,559 to 3,819 s each on 32 vCPUs (AMD EPYC)."]}